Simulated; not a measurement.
{"formula": "Sc2W3O12", "space_group": "Pbcn", "property": "effective masses", "method": {"name": "r²SCAN without spin–orbit coupling or phonons, as the bare bands' conductivity masses, averaged over each edge's carriers at 300 K", "program": "The DFT code and BoltzTraP2 26.3.1", "known_error": "We have no test on bands as narrow as its holes', whose masses depend strongly on the functional, and whose real carriers often hop as small polarons, while in our tests the electrons' masses of 12 semiconductors were 8% off HSE06's."}, "notes": ["A carrier's mass is the harmonic mean over directions.", "The distance to the next band is the least at one k-point, among the states within 0.1 eV of the edge.", "Coordinates of k are in the reciprocal axes of the conventional cell.", "The remaining notes are on the crystal's structure and ground state.", "In a wide-gap oxide of Ti, V, Nb, Ta, Mo or W, the gap in r²SCAN is typically 0 to 15% below the measured edge of absorption, by our tests."], "structure": {"cell": {"a": 13.365, "b": 9.621, "c": 9.718}, "sites": [["Sc", "8d", 0.119, 0.2493, 0.0342], ["W", "4c", 0, 0.9755, 0.25], ["W", "8d", 0.1444, 0.3959, 0.3809], ["O", "8d", 0.0275, 0.3216, 0.4247], ["O", "8d", 0.0604, 0.1301, 0.8742], ["O", "8d", 0.0904, 0.0828, 0.1689], ["O", "8d", 0.1397, 0.4219, 0.9081], ["O", "8d", 0.1692, 0.3634, 0.2044], ["O", "8d", 0.2392, 0.3212, 0.4853]], "relaxed_in": "r²SCAN", "starting_structure": "a measured one from the Crystallography Open Database"}, "values": {"electron_mass_mₑ": 1.5, "electron_masses_by_direction_mₑ": {"along b": 1.1, "along c": 1.1, "along a": 16}, "electron_density_of_states_mass_mₑ": 2.9, "effective_density_of_conduction_states_at_300_K_per_cm3": 1.3e+20, "conduction_bottom_at": "zone-boundary point k = (0, 0.5, 0)", "distance_to_the_next_conduction_band_eV": 0.0, "hole_mass_mₑ": 6.8, "hole_masses_by_direction_mₑ": {"along b": 5.5, "along c": 5.8, "along a": 11}, "hole_density_of_states_mass_mₑ": 6.4, "effective_density_of_valence_states_at_300_K_per_cm3": 4.1e+20, "valence_top_at": "Γ", "distance_to_the_next_valence_band_eV": 0.0}, "ground_state": {"method": "r²SCAN", "program": "dft", "energy_above_hull_meV_per_atom": 0, "magnetic_order": "none"}, "notes_on_the_results": {"notes": ["Two bands meet at the conduction bottom."]}, "run_times": {"this_property": ["r²SCAN single point with band energies, 7 runs (68 atoms, 8 k-points): from 27 s (bands at 16 k-points) to 2.8 min (bands at 239 k-points) on 16 vCPUs (AMD EPYC), summing to 14 min.", "BoltzTraP2, band interpolation and Boltzmann transport (68 atoms, 38 bands, 339 irreducible k-points): 11 s on 4 vCPUs (Intel Xeon).", "Together these used 3.8 vCPU-hours."]}}